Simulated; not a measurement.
{"formula": "RbN3", "space_group": "I4/mcm", "property": "spin–orbit splittings at the band edges", "method": {"name": "r²SCAN with spin–orbit coupling", "program": "dft", "known_error": "In our tests on 11 semiconductors with no atom heavier than tellurium, r²SCAN's split-off energies were typically 5% under the measured ones (in Carrier and Wei, arXiv:cond-mat/0403409), while its gaps are usually too narrow, and its spin splittings have had only one test against measurement (Sakano et al., arXiv:1205.3005)."}, "notes": ["The bands, and so the gap, were made self-consistent with spin–orbit coupling, with no atom moved.", "The crystal has an inversion, which with time reversal keeps every level twofold, so no band's spins are split.", "Coordinates of k are in the reciprocal axes of the conventional cell.", "The remaining notes are on the crystal's structure and ground state.", "r²SCAN makes azides too stable beside N₂. So an azide can seem stable though the real one would release energy by giving off N₂.", "The gap in r²SCAN is typically 20 to 30% too narrow, by our tests."], "values": {"r²SCAN_gap_without_the_coupling_eV": 4.7, "r²SCAN_gap_with_the_coupling_eV": 4.7, "valence_top_at": "zone-boundary point k = (0, 0, 1)", "conduction_bottom_at": "zone-boundary point k = (0, 0, 1)", "valence_spin_splitting_meV": 0, "valence_spin_splitting_coefficient_α_eV_Å": 0, "conduction_spin_splitting_meV": 0, "conduction_spin_splitting_coefficient_α_eV_Å": 0}, "structure": {"cell": {"a": 6.314, "c": 7.481}, "sites": [["Rb", "4a", 0, 0, 0.25], ["N", "4d", 0, 0.5, 0], ["N", "8h", 0.1318, 0.6318, 0]], "relaxed_in": "r²SCAN", "starting_structure": "a measured one from the Crystallography Open Database"}, "ground_state": {"method": "r²SCAN", "program": "dft", "energy_above_hull_meV_per_atom": 0, "magnetic_order": "none"}, "notes_on_the_results": {"notes": ["Without the coupling, neither edge is a threefold level that lies clear of the other bands, so no split-off energy is given."]}, "run_times": {"this_property": ["r²SCAN+SOC single point with band energies (8 atoms, 75 k-points, with a search for the band edges over many further k-points): 6 s on 16 vCPUs (AMD EPYC)."]}}